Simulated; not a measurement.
{"formula": "C15H15BrN2O3", "space_group": "P-1", "property": "spin–orbit splittings at the band edges", "method": {"name": "r²SCAN with spin–orbit coupling", "program": "dft", "known_error": "In our tests on 11 semiconductors with no atom heavier than tellurium, r²SCAN's split-off energies were typically 5% under the measured ones (in Carrier and Wei, arXiv:cond-mat/0403409), while its gaps are usually too narrow, and its spin splittings have had only one test against measurement (Sakano et al., arXiv:1205.3005)."}, "notes": ["The bands, and so the gap, were made self-consistent with spin–orbit coupling, with no atom moved.", "The crystal has an inversion, which with time reversal keeps every level twofold, so no band's spins are split.", "Coordinates of k are in the reciprocal axes of the conventional cell.", "The remaining notes are on the crystal's structure and ground state.", "In a crystal of molecules, the gap in r²SCAN+rVV10 was typically 35 to 45% narrower than by G₀W₀ in our tests."], "values": {"r²SCAN_gap_without_the_coupling_eV": 3.05, "r²SCAN_gap_with_the_coupling_eV": 3.05, "valence_top_at": "zone-boundary point k = (0.5, 0, 0)", "conduction_bottom_at": "zone-boundary point k = (0, 0.5, 0.5)", "valence_spin_splitting_meV": 0, "valence_spin_splitting_coefficient_α_eV_Å": 0, "conduction_spin_splitting_meV": 0, "conduction_spin_splitting_coefficient_α_eV_Å": 0}, "structure": {"cell": {"a": 7.381, "b": 8.064, "c": 12.27, "alpha": 71.17, "beta": 87.22, "gamma": 79.39}, "sites": [["C", "2i", 0.0056, 0.2226, 0.1617], ["C", "2i", 0.0302, 0.1556, 0.2911], ["C", "2i", 0.1762, 0.7754, 0.5517], ["C", "2i", 0.208, 0.1467, 0.8293], ["C", "2i", 0.2006, 0.2486, 0.7138], ["C", "2i", 0.2446, 0.5767, 0.9732], ["C", "2i", 0.24, 0.6385, 0.7592], ["C", "2i", 0.2468, 0.6352, 0.1627], ["C", "2i", 0.2743, 0.7031, 0.0358], ["C", "2i", 0.2873, 0.742, 0.2357], ["C", "2i", 0.3032, 0.8721, -0.0113], ["C", "2i", 0.3159, 0.9757, 0.8673], ["C", "2i", 0.3089, 0.1813, 0.6367], ["C", "2i", 0.4274, 0.9136, 0.7881], ["C", "2i", 0.4246, 1.0164, 0.6727], ["H", "2i", 0.0226, 0.0133, 0.3234], ["H", "2i", 0.0658, 0.7608, 0.5013], ["H", "2i", 0.163, 0.1759, 0.315], ["H", "2i", 0.1126, 0.3784, 0.6851], ["H", "2i", 0.1266, 0.1973, 0.8916], ["H", "2i", 0.1609, 0.485, 0.0278], ["H", "2i", 0.2996, 0.6803, 0.5473], ["H", "2i", 0.2065, 0.8765, 0.207], ["H", "2i", 0.2065, 0.9107, 0.5159], ["H", "2i", 0.2566, 0.6745, 0.3249], ["H", "2i", 0.3008, 0.95, 0.0462], ["H", "2i", 0.3732, 0.4945, 0.9592], ["H", "2i", 0.4326, 0.7534, 0.229], ["H", "2i", 0.4898, 0.0331, 0.3883], ["H", "2i", 0.4826, 0.2154, 0.184], ["O", "2i", 0.1082, 0.1806, 0.0906], ["O", "2i", 0.1888, 0.4954, 0.206], ["O", "2i", 0.3879, 0.5449, 0.7555], ["N", "2i", 0.1237, 0.739, 0.6706], ["N", "2i", 0.1579, 0.6614, 0.8608], ["Br", "2i", 0.3009, 0.32, 0.4781]], "relaxed_in": "r²SCAN+rVV10", "starting_structure": "a measured one from the Crystallography Open Database"}, "ground_state": {"method": "r²SCAN+rVV10", "program": "dft", "energy_above_hull_meV_per_atom": 231, "magnetic_order": "none"}, "notes_on_the_results": {"notes": ["Without the coupling, neither edge is a threefold level that lies clear of the other bands, so no split-off energy is given.", "The remaining notes are on the crystal's structure and ground state.", "Its volume ends 9% smaller than in the measured structure from which it began. The calculation leaves out thermal and zero-point expansion."]}, "run_times": {"this_property": ["r²SCAN single point, 2 runs (72 atoms): 22 s (18 k-points) and 34 s (75 k-points) on 16 vCPUs (Intel Xeon).", "r²SCAN single point with band energies, 3 runs (72 atoms, 18 k-points): from 27 s (bands at 15 k-points) to 83 s (bands at 96 k-points) on 16 vCPUs (Intel Xeon), summing to 2.4 min.", "r²SCAN+SOC single point with band energies (72 atoms, 18 k-points, with a search for the band edges over many further k-points): 62 s on 16 vCPUs (Intel Xeon).", "Together these used 69 vCPU-minutes."]}}